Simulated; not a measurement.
{"formula": "AlN", "space_group": "P6_3mc", "property": "point defect", "of": {"defect": "interstitial N"}, "method": {"name": "HSE06 supercell at one k-point, with the atoms held where r²SCAN left them after a search in PBEsol, and corrected for its size", "program": "VASP 6.6.1, with our DFT code for the band gap and the permittivities, and pydefect 0.10.1 for the correction", "known_error": "This sort of defect wasn't checked systematically, but donors' levels deeper than 0.1 eV were 0.3 eV from measured ones on average, and anion vacancies' 0.5 eV."}, "notes": ["Charges from +3 to −3 were calculated, in a supercell of 96 atoms whose images lie 10.0 Å apart. There, at one mean-value k-point, away from Γ, VASP relaxed 29 defect structures with PBEsol, and then, with r²SCAN, the best at each charge that the defect held. A relaxation stops, often at its first step in the second functional, once it is predicted to gain under 4 meV more in the first or 8 meV in the second, and that gain is counted. One that runs out of steps may have up to 50 meV left. The size correction (after Kumagai and Oba) uses a static permittivity of 7.9 to 8.5 by axis.", "VASP then ran HSE06 on six of the defect's structures and on the perfect cell, with the atoms held. Those are the states that were stable in r²SCAN or might become so, and the hybrid hasn't tested any other charge. The valence-band top is the perfect cell's highest level, moved by r²SCAN's step from its k-point to the true top, and the gap of 5.3 eV is HSE06's by our DFT code.", "Each charge's spin was chosen at a k-point that splits degenerate levels, and in PBEsol unless another came close there, so a higher one may be the true one. Only its likeliest places were calculated, so a lower one may have been missed. Only the nearest neighbours are listed, so longer bonds may be left out.", "The remaining notes are on the crystal's structure and ground state.", "A crystal with this formula and space group has been made, but this one began from another, predicted structure, and needn't have the same arrangement of atoms.", "The gap in r²SCAN is typically 20 to 30% too narrow, by our tests."], "caution": "Some of these results are doubtful; see the notes after them.", "structure": {"cell": {"a": 3.097, "c": 10.034}, "sites": [["Al", "2a", 0, 0, 0], ["Al", "2b", "1/3", "2/3", 0.2489], ["N", "2a", 0, 0, 0.3105], ["N", "2b", "1/3", "2/3", 0.0605]], "relaxed_in": "r²SCAN", "starting_structure": "a calculated one from the Open Quantum Materials Database"}, "values": {"host_band_gap_eV": 5.31, "stable_charges": [2, 1, 0, -1], "transition_levels": [{"charges": "+2/+1", "above_valence_band_eV": 0.48, "below_conduction_band_eV": 4.82}, {"charges": "+1/0", "above_valence_band_eV": 2.17, "below_conduction_band_eV": 3.13}, {"charges": "0/-1", "above_valence_band_eV": 2.68, "below_conduction_band_eV": 2.63}]}, "ground_state": {"method": "r²SCAN", "program": "our DFT code", "energy_above_hull_meV_per_atom": 13, "magnetic_order": "none"}, "notes_on_the_results": {"notes": ["As the Fermi level rises through the gap, the defect's charge goes from +2 to +1, then 0, then −1. (+2/+1) lies 0.48 eV above the valence-band top and 4.82 eV below the conduction-band bottom. (+1/0) lies 2.17 eV above the valence-band top and 3.13 eV below the conduction-band bottom. (0/−1) lies 2.68 eV above the valence-band top and 2.63 eV below the conduction-band bottom.", "Counting from the valence-band top, the study from r²SCAN's energies, in the same gap, has (+3/+2) at 0.17 eV; (+2/+1) at 0.66 eV; (+1/0) at 2.31 eV; (0/−1) at 2.78 eV.", "At a charge of −1, it has 1 N at 1.51 Å and 1 Al at 1.76 Å, and one N atom has moved 0.7 Å away from it. At a charge of 0, with one unpaired electron and 65% of the atoms' spin on one N, it has 1 N at 1.39 Å, and one N atom has moved 0.8 Å away from it. At a charge of +1, with two unpaired electrons and 82% of the atoms' spin on two N, it has 1 N at 1.30 Å. At a charge of +2, with one unpaired electron and 77% of the atoms' spin on two N, it has 1 N at 1.21 Å.", "At a charge of +3, HSE06 leaves a force of 2.2 eV/Å, net of any in the perfect cell, on an atom of a localised state that misses being stable by 0.07 eV, so that state might gain up to some tenths of an eV by relaxing.", "HSE06 often makes so wide a gap too narrow, by a few tenths of an eV or, in the widest, by over 2 eV, so levels may lie further from one edge or both than is given, and one just inside the true gap may be missed.", "The remaining notes are on the crystal's structure and ground state.", "The crystal lies 13 meV per atom above another structure of this formula, a measured one (COD 9008860) in space group P6_3mc too but with its atoms arranged differently."]}, "run_times": {"this_property": ["Our DFT code, r²SCAN single point (8 atoms, 192 k-points): 7 s on 4 vCPUs (AMD EPYC).", "Our DFT code, HSE06 single point (8 atoms, 72 k-points): 8 s on 16 vCPUs (AMD EPYC).", "Our DFT code, r²SCAN single point with band energies (8 atoms, 300 k-points, bands at 4 k-points): 7 s on 4 vCPUs (AMD EPYC).", "Our DFT code, r²SCAN DFPT Γ-point phonons, permittivity and Born charges with their ground state (8 atoms, 192 k-points, further k-points of its own for the field's response): 11 s on 16 vCPUs (AMD EPYC).", "pydefect, finite-size charge corrections, 38 runs: 2 to 3 s each on 4 vCPUs (AMD EPYC), summing to 83 s.", "Its runs, timed or not, include those on the perfect crystal, and the semilocal search for the defect's structures."]}}